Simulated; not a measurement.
{"material": "amorphous SiO₂/largely crystalline HfO₂ with an oxide layer of 50% Nd and 50% P", "family": "dipole layers between amorphous silica and largely crystalline hafnia", "design": {"dopant": "Nd", "codopant": "P", "share": 50}, "added_cations_1e14_per_cm2": {"Nd": 3.63, "P": 3.63}, "method": "Learned potentials made this structure. NEP89 quenched the two films, and PET-MAD relaxed them, and then, with every mass set to 25 u, melted the middle of the stack at 5000 K, held it at 3200 K for 4.5 ps, cooled it to 1400 K in 9 ps and then to 100 K, and relaxed it. r²SCAN in our DFT code at 500 eV (PAW, Γ point, dipole correction) then relaxed it for up to 12 steps, towards 0.12 eV/Å. Atoms tagged 0 stayed where the potentials put them, and those tagged 2 moved as one body. The undoped stacks' and crystalline oxides' values were calculated beforehand in our DFT code, with the same PAW files. A threshold shift is the vacuum step of a blank, which is the same stack with a layer of HfO₂, less this stack's. The learned potential is poor for open 4f shells, so it melted La in place of Nd, and only the DFT relaxation tells the two apart. There Nd is trivalent, with its 4f electrons held in the core, so their levels are left out of the gap. In trials with P alone, no chain of bonds joined the silica to the hafnia in 3 of 16 cells. The shift of such a cell is that of two separate faces with the oxide between them, and not of a bonded gate stack.", "check_against_measurements": "This method missed its check: for six elements, differences between mean shifts were 0.32 V off, where 0.25 was allowed and predicting no change gives 0.44. That supports a large change's direction, and not its size. The other quantities are unchecked. No measured shift was compared for Nd. No measured shift was compared for P.", "limits": "There is no silicon channel, gate metal or fixed charge, and the layer was put at the interface by hand. The potentials have no explicit long-range electrostatics. PET-MAD's energies favour large dipoles more than r²SCAN's do, so it probably exaggerates differences between layers. The slab's free faces can set its gap. The melt's height is fixed by an assumed volume for each oxide, which the added thickness mostly repeats.", "note": "This is one small glass. Its step scatters from glass to glass by 0.6 to 1.2 V, depending on the layer, so only the mean of many is a prediction. A state's shares are as our DFT code divides it among the atoms, and another division would give other shares.", "caution": "Some of these results are doubtful; see the notes after them.", "zero_of_the_shifts": "The blank only adds HfO₂ to HfO₂, which should shift nothing, yet its vacuum step lies 0.26 ± 0.05 V from that of the stack with no layer, for an unknown cause. So the zero of these shifts is unsure by about that much, and those from the blank were mostly more negative than the measured ones.", "threshold_shift_of_all_cells_V": {"mean": -0.519, "standard_error": 0.081, "cells": 128, "mean_from_the_stack_with_no_layer": -0.254}, "r2SCAN": {"vacuum_step_hafnia_less_silica_eV": -0.919, "slab_gap_eV": 4.087, "highest_filled_state_shares": {"O": 0.94, "Si": 0.0, "Hf": 0.02, "Nd": 0.04, "P": 0.0}, "lowest_empty_state_shares": {"O": 0.39, "Si": 0.0, "Hf": 0.6, "Nd": 0.0, "P": 0.0}, "threshold_shift_V": 0.035, "largest_force_left_eV_per_angstrom": 0.114, "dopants": {"Nd": {"effective_coordination_number": 5.09, "oxygen_bond_angstrom": 2.362, "share_of_its_oxygens_on_Si": 0.21, "share_of_its_oxygens_on_Hf": 0.47}, "P": {"effective_coordination_number": 3.98, "oxygen_bond_angstrom": 1.54, "share_of_its_oxygens_on_Si": 0.06, "share_of_its_oxygens_on_Hf": 0.5}}, "Si_O_Si_bridges": 46, "oxygens_on_one_Si": 4, "O_O_bonds": 0}, "structure_from_the_learned_potentials": {"cell_angstrom": [10.5, 10.5, 30.0], "elements": "O Si O O O O Si O O O Si O O Si O O Si Si Si O O Si O O O Si Si O Si O O O Si O O Si Si O O Si O Si O Si O O O O Si Si O O Si O O Si O O Si O O O O O O O Si O O O Si O O O Hf O O O O O Hf O O Hf O O Hf O O O Hf O O O Hf O O O Hf O Hf O O O O O O O O O O O Hf O O Hf Hf Hf O O Hf O O Hf Hf Hf Hf Hf Hf Hf O O O Hf Hf Hf O O O O O O Hf O O O O Nd Nd O O O P O P Nd P O O Nd O O P O O O O O", "tags": "010010001011001101110100101100110100100110001000000100100001011101101111112212221112112212212112212111222112122222112122222121222111111121111212111111111111111111111111", "positions_angstrom": [[7.891, 5.193, 6.4], [1.58, 1.217, 11.661], [6.822, 0.282, 8.13], [1.609, 0.13, 8.081], [1.014, 2.361, 12.646], [0.536, 1.276, 5.959], [8.693, 3.921, 7.064], [8.406, 7.182, 8.102], [2.332, 8.816, 15.075], [0.491, 7.145, 7.994], [8.412, 3.704, 10.106], [7.214, 3.501, 14.425], [2.058, 3.404, 5.45], [9.74, 7.282, 9.04], [10.304, 6.152, 10.107], [7.039, 8.848, 9.88], [4.563, 2.6, 8.339], [1.383, 5.734, 10.352], [0.211, 3.763, 12.388], [7.206, 4.643, 10.585], [5.439, 8.671, 7.833], [9.935, 10.096, 10.539], [3.94, 5.146, 5.312], [1.858, 6.798, 5.721], [10.196, 0.824, 9.443], [4.308, 0.776, 6.01], [6.163, 5.8, 11.086], [2.452, 7.012, 10.275], [6.03, 9.64, 8.984], [7.02, 7.79, 5.927], [6.338, 9.267, 12.529], [5.472, 1.246, 12.209], [7.302, 1.797, 8.396], [9.947, 8.721, 9.696], [4.41, 7.724, 5.566], [0.564, 7.515, 6.398], [7.37, 8.687, 11.45], [9.622, 7.086, 5.77], [4.414, 2.258, 5.261], [4.441, 1.035, 10.931], [0.65, 10.392, 11.604], [1.221, 1.483, 8.883], [6.127, 2.892, 8.437], [3.434, 6.524, 6.048], [5.353, 5.206, 12.318], [3.928, 3.719, 7.384], [5.436, 10.142, 5.653], [4.317, 1.161, 7.602], [8.194, 6.815, 6.521], [3.628, 3.622, 5.795], [8.135, 2.38, 7.112], [1.259, 4.959, 11.814], [0.884, 2.815, 6.379], [3.536, 6.479, 7.657], [7.973, 2.138, 9.844], [1.424, 10.497, 6.459], [8.848, 4.271, 8.625], [2.868, 0.084, 5.722], [5.616, 8.594, 6.217], [1.725, 2.036, 10.266], [0.703, 9.109, 6.14], [7.175, 7.056, 11.505], [8.422, 5.878, 15.482], [4.925, 10.3, 9.996], [10.112, 3.799, 6.291], [4.241, 2.323, 9.939], [3.504, 6.144, 9.256], [1.507, 2.741, 7.896], [5.022, 6.103, 9.873], [8.671, 9.719, 11.547], [5.731, 0.015, 13.363], [2.425, 4.858, 9.418], [3.107, 0.747, 11.811], [6.617, 9.412, 17.51], [10.155, 0.678, 23.209], [8.407, 10.062, 22.922], [9.83, 8.25, 20.004], [6.655, 9.74, 24.734], [8.406, 7.338, 22.73], [8.403, 2.088, 22.723], [1.213, 2.4, 20.588], [7.018, 8.328, 20.133], [1.758, 6.764, 18.632], [4.904, 8.592, 24.311], [9.949, 3.26, 20.467], [6.58, 0.584, 14.551], [1.404, 8.594, 24.315], [1.403, 4.816, 22.925], [9.595, 3.605, 11.215], [4.904, 10.063, 22.92], [8.404, 3.339, 24.309], [6.616, 6.05, 21.156], [8.405, 4.813, 22.923], [2.007, 3.999, 19.918], [8.423, 6.849, 20.549], [3.156, 2.047, 24.678], [3.159, 7.298, 24.687], [4.77, 6.662, 18.739], [6.654, 5.927, 23.214], [3.185, 1.289, 21.011], [10.387, 10.05, 19.308], [3.019, 9.341, 17.647], [4.902, 4.815, 22.923], [6.651, 7.299, 24.682], [6.653, 2.047, 24.676], [1.69, 9.198, 20.172], [3.233, 4.341, 17.183], [4.9, 7.34, 22.727], [4.911, 1.027, 18.96], [4.902, 2.089, 22.723], [10.151, 2.046, 24.682], [1.404, 10.064, 22.922], [3.154, 0.678, 23.208], [1.401, 7.342, 22.732], [6.444, 4.742, 17.583], [8.524, 1.978, 20.565], [8.406, 8.592, 24.313], [3.331, 5.154, 19.049], [3.153, 9.74, 24.735], [1.401, 2.091, 22.725], [4.903, 3.339, 24.308], [10.156, 9.738, 24.738], [10.152, 7.296, 24.691], [1.24, 7.261, 20.519], [10.154, 5.929, 23.216], [3.14, 10.371, 19.259], [1.402, 3.342, 24.311], [6.656, 0.676, 23.207], [3.153, 5.93, 23.215], [6.461, 10.072, 19.292], [10.216, 6.051, 21.148], [0.132, 9.369, 17.467], [10.152, 0.747, 21.094], [1.647, 8.107, 16.996], [5.118, 7.334, 20.556], [4.95, 2.24, 20.573], [6.653, 4.488, 24.736], [3.171, 6.418, 20.952], [8.462, 0.46, 19.076], [2.806, 4.388, 14.625], [4.671, 4.018, 19.973], [10.154, 4.487, 24.739], [8.886, 3.682, 15.293], [3.152, 4.488, 24.738], [8.335, 8.295, 15.556], [8.711, 3.695, 17.386], [9.668, 7.242, 13.64], [5.202, 3.577, 13.75], [6.261, 7.028, 16.747], [1.371, 1.052, 19.058], [6.635, 1.047, 21.036], [2.651, 6.435, 16.001], [3.742, 8.634, 14.413], [4.828, 8.187, 15.371], [3.401, 5.092, 15.853], [8.249, 0.087, 16.112], [9.229, 7.135, 15.098], [8.3, 5.62, 18.964], [9.389, 1.827, 15.45], [1.474, 6.561, 13.809], [3.472, 7.657, 13.273], [4.223, 10.029, 13.855], [7.675, 4.327, 18.331], [7.352, 3.269, 19.454], [4.885, 5.308, 15.537], [4.641, 9.248, 20.129], [0.099, 7.075, 15.866], [10.219, 4.314, 13.802]]}, "structure_after_r2SCAN": {"cell_angstrom": [10.5, 10.5, 30.0], "elements": "O Si O O O O Si O O O Si O O Si O O Si Si Si O O Si O O O Si Si O Si O O O Si O O Si Si O O Si O Si O Si O O O O Si Si O O Si O O Si O O Si O O O O O O O Si O O O Si O O O Hf O O O O O Hf O O Hf O O Hf O O O Hf O O O Hf O O O Hf O Hf O O O O O O O O O O O Hf O O Hf Hf Hf O O Hf O O Hf Hf Hf Hf Hf Hf Hf O O O Hf Hf Hf O O O O O O Hf O O O O Nd Nd O O O P O P Nd P O O Nd O O P O O O O O", "tags": "010010001011001101110100101100110100100110001000000100100001011101101111112212221112112212212112212111222112122222112122222121222111111121111212111111111111111111111111", "positions_angstrom": [[7.891, 5.193, 6.4], [1.593, 1.258, 11.661], [6.822, 0.282, 8.13], [1.609, 0.13, 8.081], [1.056, 2.428, 12.636], [0.536, 1.276, 5.959], [8.693, 3.921, 7.064], [8.406, 7.182, 8.102], [2.432, 8.97, 14.938], [0.491, 7.145, 7.994], [8.431, 3.722, 10.12], [7.361, 3.71, 14.45], [2.058, 3.404, 5.45], [9.74, 7.282, 9.04], [10.316, 6.161, 10.1], [7.036, 8.839, 9.876], [4.563, 2.6, 8.339], [1.402, 5.778, 10.337], [0.267, 3.843, 12.383], [7.242, 4.688, 10.585], [5.439, 8.671, 7.833], [9.947, 10.108, 10.527], [3.94, 5.146, 5.312], [1.858, 6.798, 5.721], [10.196, 0.833, 9.424], [4.308, 0.776, 6.01], [6.162, 5.811, 11.084], [2.471, 7.052, 10.249], [6.03, 9.64, 8.984], [7.02, 7.79, 5.927], [6.373, 9.367, 12.515], [5.496, 1.366, 12.174], [7.302, 1.797, 8.396], [9.96, 8.729, 9.681], [4.41, 7.724, 5.566], [0.564, 7.515, 6.398], [7.371, 8.71, 11.45], [9.622, 7.086, 5.77], [4.414, 2.258, 5.261], [4.448, 1.074, 10.924], [0.645, 10.444, 11.598], [1.221, 1.483, 8.883], [6.127, 2.892, 8.437], [3.434, 6.524, 6.048], [5.316, 5.191, 12.271], [3.928, 3.719, 7.384], [5.436, 10.142, 5.653], [4.317, 1.161, 7.602], [8.194, 6.815, 6.521], [3.628, 3.622, 5.795], [8.135, 2.38, 7.112], [1.316, 5.03, 11.807], [0.884, 2.815, 6.379], [3.536, 6.479, 7.657], [7.978, 2.158, 9.845], [1.424, 10.497, 6.459], [8.848, 4.271, 8.625], [2.868, 0.084, 5.722], [5.616, 8.594, 6.217], [1.725, 2.053, 10.255], [0.703, 9.109, 6.14], [7.131, 7.086, 11.551], [8.562, 6.154, 15.349], [4.946, 10.329, 10.002], [10.112, 3.799, 6.291], [4.224, 2.347, 9.925], [3.518, 6.16, 9.254], [1.507, 2.741, 7.896], [5.039, 6.115, 9.851], [8.684, 9.726, 11.524], [5.821, 0.156, 13.32], [2.429, 4.882, 9.408], [3.113, 0.753, 11.785], [6.911, 9.618, 17.4], [10.427, 1.1, 23.051], [8.679, 10.484, 22.764], [10.102, 8.677, 19.865], [6.927, 10.162, 24.576], [8.678, 7.76, 22.572], [8.674, 2.511, 22.564], [1.48, 2.762, 20.426], [7.273, 8.79, 20.109], [2.003, 7.126, 18.513], [5.176, 9.015, 24.153], [10.224, 3.63, 20.312], [6.71, 0.758, 14.465], [1.675, 9.016, 24.157], [1.675, 5.238, 22.766], [9.622, 3.648, 11.235], [5.176, 10.485, 22.761], [8.676, 3.762, 24.15], [6.893, 6.462, 21.005], [8.677, 5.236, 22.764], [2.281, 4.387, 19.848], [8.687, 7.299, 20.417], [3.427, 2.469, 24.52], [3.431, 7.72, 24.529], [5.082, 7.006, 18.582], [6.926, 6.349, 23.055], [3.445, 1.647, 20.841], [10.635, 10.459, 19.114], [3.151, 9.682, 17.461], [5.174, 5.237, 22.765], [6.923, 7.721, 24.524], [6.925, 2.47, 24.518], [1.945, 9.616, 20.001], [3.469, 4.595, 17.141], [5.172, 7.762, 22.569], [5.176, 1.407, 18.772], [5.174, 2.511, 22.564], [10.422, 2.468, 24.523], [1.676, 10.486, 22.764], [3.426, 1.1, 23.049], [1.673, 7.764, 22.574], [6.754, 5.054, 17.405], [8.784, 2.37, 20.404], [8.678, 9.014, 24.155], [3.59, 5.532, 18.958], [3.425, 10.162, 24.577], [1.672, 2.513, 22.567], [5.175, 3.762, 24.15], [10.428, 10.161, 24.58], [10.423, 7.719, 24.532], [1.497, 7.696, 20.381], [10.426, 6.352, 23.058], [3.388, 10.751, 19.037], [1.674, 3.764, 24.152], [6.928, 1.098, 23.049], [3.425, 6.352, 23.057], [6.716, 10.441, 19.122], [10.474, 6.479, 20.994], [0.271, 9.678, 17.287], [10.411, 1.129, 20.924], [1.787, 8.402, 16.86], [5.394, 7.733, 20.396], [5.202, 2.605, 20.411], [6.925, 4.91, 24.578], [3.448, 6.827, 20.798], [8.703, 0.851, 18.896], [3.005, 4.538, 14.594], [4.937, 4.394, 19.849], [10.425, 4.909, 24.58], [9.04, 3.908, 15.297], [3.424, 4.91, 24.58], [8.539, 8.554, 15.209], [9.074, 4.114, 17.372], [9.911, 7.31, 13.438], [5.339, 3.69, 13.825], [6.491, 7.255, 16.56], [1.627, 1.441, 18.858], [6.893, 1.429, 20.876], [2.777, 6.613, 15.899], [3.854, 8.771, 14.321], [4.926, 8.338, 15.297], [3.593, 5.308, 15.792], [8.432, 0.227, 15.937], [9.424, 7.343, 14.882], [8.508, 6.101, 18.801], [9.514, 2.066, 15.456], [1.662, 6.612, 13.778], [3.599, 7.797, 13.177], [4.318, 10.194, 13.823], [7.97, 4.744, 18.232], [7.626, 3.724, 19.373], [5.066, 5.536, 15.446], [4.883, 9.619, 19.899], [0.262, 7.32, 15.702], [10.372, 4.451, 13.805]]}, "notes_on_the_results": {"known_limit": "Where our DFT code holds a lanthanide's 4f shell in the core, it uses pslibrary's PAW files with an added f projector. That projector was set by agreement with VASP, so a repeat in VASP isn't wholly independent. "}, "run_times": ["melt and quench of 2 cells with the learned potential PET-MAD, 64 runs (168 atoms): 2,090 to 5,038 s each on 4 vCPUs (AMD EPYC, Intel Xeon).", "r²SCAN relaxation in our DFT code, 128 runs (168 atoms): 156 to 801 s each on 16 vCPUs (AMD EPYC, Intel Xeon).", "HSE06 single point in our DFT code, 4 runs (168 atoms): 459 to 855 s each on 16 vCPUs (AMD EPYC, Intel Xeon)."]}